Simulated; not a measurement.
{"formula": "CaRh2GeSi", "space_group": "P4/nmm", "property": "electric field gradients and quadrupole couplings", "method": {"name": "r²SCAN", "program": "dft", "known_error": "In our tests on 74 crystals, 83 quadrupole couplings of various elements lay typically 10% from the measured ones, and within 25% four times in five, though small ones can be far off."}, "notes": ["The gradients are for atoms at rest. Vzz is the tensor's principal value of largest size. A coupling is the size of eQVzz/h, for the isotope's tabulated quadrupole moment Q (Stone, IAEA, INDC(NDS)-0833, 2021). A site's number counts its element's sites in the structure's order."], "caution": "Some of these results are doubtful; see the notes after them.", "values": {"sites": {"Ca": {"Vzz_1e21_V_per_m2": 1.24, "asymmetry": 0.0, "Vzz_axis": "along c", "isotope": "43Ca", "quadrupole_coupling_size_MHz": 1.23, "highest_NQR_line_MHz": 0.263}, "Rh1": {"Vzz_1e21_V_per_m2": 4.57, "asymmetry": 0.0}, "Rh2": {"Vzz_1e21_V_per_m2": -3.04, "asymmetry": 0.0}, "Ge": {"Vzz_1e21_V_per_m2": -6.87, "asymmetry": 0.0, "isotope": "73Ge", "quadrupole_coupling_size_MHz": 32.6, "highest_NQR_line_MHz": 5.43}, "Si": {"Vzz_1e21_V_per_m2": -2.45, "asymmetry": 0.0}}}, "structure": {"origin_choice": 2, "cell": {"a": 4.183, "c": 9.791}, "sites": [["Ca", "2c", 0.25, 0.25, 0.2499], ["Rh", "2a", 0.75, 0.25, 0], ["Rh", "2c", 0.25, 0.25, 0.6374], ["Ge", "2b", 0.75, 0.25, 0.5], ["Si", "2c", 0.25, 0.25, 0.8786]], "relaxed_in": "r²SCAN", "starting_structure": "a calculated one from the Open Quantum Materials Database"}, "ground_state": {"method": "r²SCAN", "program": "dft", "energy_above_hull_meV_per_atom": 73, "magnetic_order": "none"}, "notes_on_the_results": {"notes": ["At Rh1, Rh2, Ge and Si, a coarser mesh of k-points may change the gradient by up to a quarter, or by 0.04 × 10²¹ V/m² where it is small.", "The remaining notes are on the crystal's structure and ground state.", "The crystal lies 73 meV per atom above another structure of this formula, one from OQMD in space group I4mm."]}, "run_times": {"this_property": ["r²SCAN single point with electric field gradients, 2 runs (10 atoms): 6 s (1,152 k-points) and 29 s (2,352 k-points) on 16 vCPUs."]}}